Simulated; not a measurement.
{"formula": "TiPdZn", "space_group": "P-62m", "property": "magnetic ground state among collinear orders", "method": {"name": "r²SCAN", "program": "dft", "known_error": "On metals with no moment on V to Ni or in an f shell in our tests, it told rightly whether a magnet has a net moment or is an antiferromagnet in 4 of 7, gave moments to 7 of 18 that have no magnetic order, and made weak magnets' moments several times too large. Its competing phases and elements may have used any of our builds. Put on one zero, their energies agreed within 0.13 meV per atom in nine of ten, but about one magnetic run in fifty ended in another state."}, "notes": ["The moments are spins alone, and a site's is that within a sphere whose radius is about 0.4 of its atom's shortest bond.", "r²SCAN can give a metal moments that are too large, or that the real one lacks, and can choose the wrong order."], "caution": "Some of these results are doubtful; see the notes after them.", "structure": {"cell": {"a": 7.442, "c": 2.8}, "sites": [["Ti", "3f", 0.3672, 0, 0], ["Pd", "1a", 0, 0, 0], ["Pd", "2d", "1/3", "2/3", 0.5], ["Zn", "3g", 0.7006, 0, 0.5]], "relaxed_in": "r²SCAN", "starting_structure": "a calculated one from the Open Quantum Materials Database"}, "values": {"magnetic_order": "ferromagnetic", "kind_of_order_is_decided_in_this_method": false, "net_moment_μB_per_formula_unit": 0.67, "magnetisation_T": 0.17, "site_moments_μB": {"Ti": 0.51}, "spin_polarisation_at_fermi_level_percent": -3, "list_of_orders": [{"order": "spins opposed in none of the Ti–Ti pairs at 2.80 Å, 2/3 at 4.10 Å and none at 4.73 Å", "energy_meV_per_magnetic_atom": -0.2}, {"order": "parallel spins", "energy_meV_per_magnetic_atom": 0}, {"order": "spins opposed in none of the Ti–Ti pairs at 2.80 Å, 2/3 at 4.10 Å and 2/3 at 4.73 Å", "energy_meV_per_magnetic_atom": 1.0}, {"order": "spins opposed in none of the Ti–Ti pairs at 2.80 Å, 1/3 at 4.10 Å and 2/3 at 4.73 Å", "energy_meV_per_magnetic_atom": 2.6}]}, "ground_state": {"method": "r²SCAN", "program": "dft", "energy_above_hull_meV_per_atom": 36}, "notes_on_the_results": {"notes": ["By their coarse meshes of k-points, the list's energies can be several meV off.", "The polarisation is averaged over about 0.1 eV, and is negative since it favours the minority spin.", "The crystal lies 36 meV per atom above another structure of this formula, one built by analogy with a form of TiPtAl, in space group P6_3/mmc.", "The magnetic order is undecided, since the lowest states are too close to rank with confidence. One of them has opposed spins and no net moment, and the values are for another.", "No state is clearly lower than this one, of those found from ten collinear starts. The list's distances and energies, per Ti, are from rougher runs with fewer k-points, on the structure relaxed from parallel spins. With the two compared states relaxed and with the full k-points, the best other state lies 0.1 meV per Ti lower. That is so slight that parallel spins are shown by convention. The list leaves out further states, from +8.3 up."]}}